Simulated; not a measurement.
{"formula": "Be2GeSiP4", "space_group": "I-4", "property": "point defect", "of": {"defect": "Si vacancy"}, "method": {"name": "r²SCAN supercell at one k-point, searched from several starting structures in PBEsol, corrected for its size, and set against HSE06's band edges", "program": "VASP 6.6.1, with our DFT code for the band edges and the permittivity, and pydefect 0.10.1 for the correction", "known_error": "This sort of defect wasn't checked systematically, but donors' levels deeper than 0.1 eV were 0.4 eV from measured ones on average, and anion vacancies' 0.6 eV; formation energies were 0.5 eV off for Schottky and Frenkel pairs, nearly all in halides, and a like calculation of neutral oxygen vacancies was 0.8 eV off."}, "notes": ["Charges from +2 to −4 were calculated, in a supercell of 48 atoms whose images lie 9.6 Å apart. There, at one mean-value k-point, away from Γ, VASP relaxed 42 defect structures with PBEsol, and then, with r²SCAN, the best at each charge that the defect held. A relaxation stops, often at its first step in the second functional, once it is predicted to gain under 4 meV more in the first or 8 meV in the second, and that gain is counted. One that runs out of steps may have up to 50 meV left. The size correction (after Kumagai and Oba) uses a static permittivity of 10.2 to 10.6 by axis."], "caution": "Some of these results are doubtful; see the notes after them.", "values": {"host_band_gap_eV": 1.58, "stable_charges": [2, 1, 0], "transition_levels": [{"charges": "+2/+1", "above_valence_band_eV": 0.11, "below_conduction_band_eV": 1.46}, {"charges": "+1/0", "above_valence_band_eV": 0.53, "below_conduction_band_eV": 1.05}], "formation_energy_with_fermi_level_at_valence_band_top_eV": {"+2": 1.59, "+1": 1.7, "0": 2.23, "-1": 4.53}, "formation_energy_with_fermi_level_in_mid_gap_eV": 2.23, "growth_for_these_energies": {"favours_the_defect": "most", "chemical_potentials_from_elements_at_0_K_eV": {"Si": -0.61}, "in_equilibrium_with": ["solid BeSiP₂ from the Materials Project", "solid BeP₂ from the Materials Project"]}, "opposite_growth": {"chemical_potentials_from_elements_at_0_K_eV": {"Si": -0.45}, "in_equilibrium_with": ["elemental Ge", "solid BeGeP₂ from the Materials Project", "solid BeSiP₂ from the Materials Project"], "adds_to_formation_energy_eV": 0.16}, "unpaired_electrons": {"+2": 0, "+1": 1, "0": 0}, "capture_of_a_carrier": {"charge_before": 1, "captures": "electron", "zero_phonon_line_eV": 1.05, "relaxation_energy_eV": 0.37, "mean_phonon_energy_meV": 31, "huang_rhys_factor": 11.8, "classical_barrier_to_nonradiative_capture_eV": 0.32, "emission_peak_if_radiative_eV": 0.68, "emission_width_at_300_K_eV": 0.34}}, "structure": {"cell": {"a": 5.152, "c": 10.293}, "sites": [["Be", "2a", 0, 0, 0], ["Be", "2c", 0, 0.5, 0.25], ["Ge", "2b", 0, 0, 0.5], ["Si", "2d", 0, 0.5, 0.75], ["P", "8g", 0.2306, 0.2437, 0.1274]], "relaxed_in": "r²SCAN", "starting_structure": "a calculated one from the Open Quantum Materials Database"}, "ground_state": {"method": "r²SCAN", "program": "our DFT code", "energy_above_hull_meV_per_atom": 0, "magnetic_order": "none"}, "notes_on_the_results": {"notes": ["Aligned by the mean electrostatic potential, HSE06's valence-band top lies 0.31 eV below r²SCAN's, and its conduction-band bottom 0.16 eV above r²SCAN's, whose gap is 1.11 eV with the supercell's settings. Unless it is said below, a deep level stays put while those edges move, so its depth changes by that edge's shift.", "At a charge of 0, one P atom nearby moves 2.2 Å, into the empty site, and then has 3 P at 2.23 Å. At a charge of +1, with one unpaired electron and 43% of the atoms' spin on one Ge, one P atom nearby moves 2.2 Å, into the empty site, and then has 3 P at 2.23 Å. At a charge of +2, one P atom nearby moves 2.1 Å, into the empty site, and then has 3 P at 2.23 Å.", "At a charge of +1 the defect can capture an electron from the conduction-band bottom, which frees 1.05 eV. The atoms then move, by 3.0 amu^½ Å in mass-weighted distance, and give 0.37 eV to phonons, so the emission peaks at 0.68 eV. Of that relaxation, 0.02 eV is the correction for the cell's size, mostly for the ions' polarisation beyond it. The motion and its forces are only those within the cell. By the forces that set off that motion, the phonons' mean energy is 31 meV, and so the Huang–Rhys factor is 12. That makes the band 0.25 eV wide at half its height in the cold, and 0.34 eV at 300 K. The two states' parabolas cross 0.32 eV up, which is the classical barrier to capture without light. Any error in HSE06's gap passes into these energies. Stiff modes rule the phonons' mean energy, so the Huang–Rhys factor is a lower bound. In our tests in GaN, this method's emission peaks were 0.15 to 0.9 eV too low.", "At a charge of −2 or above, the vacancy's holes can bond the anions around it in many ways. So further starting structures brought those anions together, or moved one towards the empty site. The most promising new structures, if any, were also relaxed in r²SCAN, and count where it finds them clearly lower. A still lower one isn't ruled out. That near the valence-band top, and at so high a charge, (+2/+1) may not lie in the gap at all, given the error of the correction for the cell's size.", "With the Fermi level at the valence-band top, the formation energy is 6.46 eV at a charge of −2, 8.37 eV at −3 and 10.76 eV at −4. By these runs those charges are never stable, and in a larger cell the defect may not keep them.", "At a charge of −1, where it isn't stable, the last carriers may be the band's own, which only so small a cell holds near the defect. The level (+2/+1) lies inside r²SCAN's own valence band, and would leave the gap if it moved with that edge to HSE06's. At a charge of 0, +1 and +2 it has in effect become P on Si's site beside a vacancy of P. No barrier to that change was calculated, so a plain vacancy may persist, with other levels. Only the nearest neighbours are listed, so longer bonds may be left out.", "The remaining notes are on the crystal's structure and ground state.", "At its size, the gap in r²SCAN is typically 20 to 40% too narrow, by our tests, and can be under half the real one."]}, "run_times": {"this_property": ["Our DFT code, r²SCAN single point (8 atoms, 75 k-points): 7 s on 4 vCPUs (AMD EPYC).", "Our DFT code, HSE06 single point with band energies (8 atoms, 128 k-points, bands at 2 k-points): 36 s on 16 vCPUs (AMD EPYC).", "Our DFT code, r²SCAN single point with band energies (8 atoms, 128 k-points, bands at 4 k-points): 7 s on 4 vCPUs (AMD EPYC).", "Our DFT code, r²SCAN DFPT Γ-point phonons, permittivity and Born charges with their ground state (8 atoms, 128 k-points, 432-point k-mesh for the density and further k-points of its own for the field's response): 24 s on 16 vCPUs (AMD EPYC).", "pydefect, finite-size charge corrections, 43 runs: 2 to 3 s each on 4 vCPUs, summing to 96 s.", "Its runs, timed or not, include those on the perfect crystal, and any on an element, but not those behind its hull of competing phases."]}}